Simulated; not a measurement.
{"formula": "LaNiO2", "space_group": "P4/mmm", "property": "the elastic constants, and the bulk, shear and Young's moduli", "method": {"name": "small strains, starting from the crystal as relaxed in r²SCAN", "program": "VASP 6.6.1", "run_in": "r²SCAN", "as_run": ["VASP strained the relaxed crystal, in r²SCAN."], "in_general": "The cell is strained slightly along each independent direction, its atoms are relaxed, and the elastic constants are read from the stresses, in the ground state's own method and magnetic order. The moduli are Hill's means for a dense polycrystal at 0 K. They say how a perfect crystal gives at first, and nothing of when it yields or breaks. Our DFT code, VASP or ABINIT gives the forces and stresses, and our own scripts fit the constants to them. Outside our DFT code they also relax the atoms, and they correct VASP's stress for its cutoff.", "caveats": ["The ground state's runs didn't search the filling of the open d or f shell, so a state of lower energy, perhaps with a gap, may have been missed."]}, "notes": ["VASP strained the relaxed crystal, in r²SCAN."], "structure": {"cell": {"a": 3.957, "c": 3.356}, "sites": [["La", "1a", 0, 0, 0], ["Ni", "1d", 0.5, 0.5, 0.5], ["O", "2e", 0, 0.5, 0.5]], "relaxed_in": "r²SCAN", "starting_structure": "a calculated one from the Materials Project"}, "values": {"bulk_modulus_in_GPa": 159, "shear_modulus_in_GPa": 73, "Young's_modulus_in_GPa": 190}, "notes_on_the_results": {"notes": ["Elastic constants in GPa (atoms relaxed under strains of about 2%, x along a and y in the plane of a and b): C₁₁ = 323, C₁₂ = 141, C₁₃ = 68.0, C₃₃ = 260, C₄₄ = 46.3, C₆₆ = 89.8.", "A polycrystal, by Hill's mean: bulk modulus 159 GPa, shear modulus 72.9 GPa, Young's modulus 190 GPa, Poisson's ratio 0.30."]}, "run_times": {"this_calculation": ["The learned potential PET-OMat, finite-difference Hessian to precondition DFT's relaxation, 5 runs (8 atoms): 1 s each on 4 vCPUs (AMD EPYC), summing to 5 s.", "VASP, r²SCAN relaxation in a fixed cell for the elastic constants, 5 runs (8 atoms, 2,880 k-points, spin-polarised, 1 step): 14 to 78 min each on 32 vCPUs (AMD EPYC), summing to 3.5 h.", "Together these used 111 vCPU-hours."]}}